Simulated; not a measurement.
{"formula": "LaRuPdGe2", "space_group": "I-4m2", "property": "Mössbauer parameters", "of": {"nucleus": "99Ru"}, "method": {"name": "r²SCAN", "program": "dft", "known_error": "In our tests its isomer shifts missed 11 measured ones by 0.06 mm/s on average, of a range of 1.9."}, "notes": ["The parameters are for atoms at rest. Velocities are for the γ ray of 89.4 keV. The coupling is eQVzz, for the excited level's tabulated quadrupole moment Q of +231 mb (Stone, IAEA, INDC(NDS)-0833, 2021).", "The isomer shift is against Ru metal, from the density at the nucleus by a straight line that is fitted to the measured shifts of 11 sites. Four of those are complex ions, which we calculated in salts of our own choice. We haven't compared this nucleus's calculated couplings with measured ones."], "structure": {"cell": {"a": 4.201, "c": 10.751}, "sites": [["La", "2a", 0, 0, 0], ["Ru", "2c", 0, 0.5, 0.25], ["Pd", "2d", 0, 0.5, 0.75], ["Ge", "4e", 0, 0, 0.3732]], "relaxed_in": "r²SCAN", "starting_structure": "a calculated one from the Alexandria database"}, "values": {"sites": {"Ru": {"isomer_shift_mm_per_s": -0.51, "quadrupole_coupling_mm_per_s": -0.41, "Vzz_1e21_V_per_m2": -5.36, "asymmetry": 0, "Vzz_axis": "along c"}}}, "ground_state": {"method": "r²SCAN", "program": "dft", "energy_above_hull_meV_per_atom": 43, "magnetic_order": "none"}, "notes_on_the_results": {"notes": ["By Löwdin's projections, Ru's d orbitals hold 7.46 electrons, and dxy + dx²−y² − (dxz + dyz)/2 − dz² is −0.13, with z along the axis of Vzz. These counts move charge from anions to cations, so they compare only between sites with like neighbours, and to about 0.03 electron. A positive imbalance makes Vzz more positive, but uneven p orbitals, which aren't counted, often outweigh it."]}, "run_times": {"this_property": ["r²SCAN single point with electric field gradients, 2 runs (5 atoms): 29 s (1,944 k-points) and 49 s (4,000 k-points) on 4 vCPUs (AMD EPYC).", "r²SCAN single point (5 atoms, 864 k-points): 22 s on 4 vCPUs (AMD EPYC).", "Together these used 6.7 vCPU-minutes."]}}